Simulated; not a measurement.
{"series": "H that leaves one passivated site, to end in a nearby bond (at H112, a dangling bond on Ge, backed by two Si and one Ge) in a stack of SiO₂ on relaxed Si₀.₅Ge₀.₅(001), by the charge", "what_changes": "the charge", "about": "These values are gathered from the members' own records, and the series may have further members that aren't given here. A pair of members is compared in the methods that have both. The methods disagree on it if two put it in opposite orders, each by more than any stated margin, and it's otherwise too close to tell if one is within that margin. Signs are counted likewise. A percentage is null where the mean size is within the margin. Agreement between methods doesn't show that they're right.", "quantities": [{"quantity": "the reverse barrier, in eV", "methods_and_checks": [{"for": ["no added charge"], "about": "Plane-wave PAW DFT, with waves that fade out about a cutoff of 510 eV and end at 561, the one k-point (¼, ¼, ¼) and 0.01 eV of Gaussian smearing. A learned potential proposed each route, and r²SCAN and HSE06 each relaxed its ends and its elastic band, unless a member's note says otherwise. The other hybrids are single points on HSE06's path, and the other functionals on r²SCAN's. Each member has its own lowest route, so the partner atoms can differ, as well as what the series changes. A route has a start and an end. Each is this route's own local minimum, with the reactants or the products side by side, and their lowest form can lie well under it. Against 10 measured activation energies of H₂'s reaction with dangling bonds and of the H's loss, with zero-point terms, HSE06 was 0.35 eV off on average (16% of their size). That missed our marks, but beat predicting no change between like cases. The others' mean misses were: HISS 0.36 eV (17%), r²SCAN 0.39 eV (18%). At the Si and Ge of a channel, its barriers counted from H₂ in the gas were on average 0.33 eV too low (21%), and its energies to free an H atom 0.48 eV too high (18%). Some of the measured barriers count from H₂ dissolved in the oxide, which could move that first error by 0.1 eV (6%) either way. Those are all in Si, SiGe, SiC or SiO₂, and no other material's, passivant's or step's energy was checked."}, {"for": ["+1"], "about": "Plane-wave PAW DFT, with waves that fade out about a cutoff of 510 eV and end at 561, the one k-point (¼, ¼, ¼) and 0.01 eV of Gaussian smearing. A learned potential proposed each route, and r²SCAN and HSE06 each relaxed its ends and its elastic band, unless a member's note says otherwise. The other hybrids are single points on HSE06's path, and the other functionals on r²SCAN's. Each member has its own lowest route, so the partner atoms can differ, as well as what the series changes. A route has a start and an end. Each is this route's own local minimum, with the reactants or the products side by side, and their lowest form can lie well under it. Against 10 measured activation energies of H₂'s reaction with dangling bonds and of the H's loss, with zero-point terms, HSE06 was 0.35 eV off on average (16% of their size). That missed our marks, but beat predicting no change between like cases. The others' mean misses were: HISS 0.36 eV (17%), r²SCAN 0.39 eV (18%). At the Si and Ge of a channel, its barriers counted from H₂ in the gas were on average 0.33 eV too low (21%), and its energies to free an H atom 0.48 eV too high (18%). Some of the measured barriers count from H₂ dissolved in the oxide, which could move that first error by 0.1 eV (6%) either way. Those are all in Si, SiGe, SiC or SiO₂, and no other material's, passivant's or step's energy was checked. For SiO₂ on relaxed Si₀.₅Ge₀.₅(001), the HSE06 barrier for electrons from Si₀.₅Ge₀.₅ into amorphous SiO₂, as a mean over its interfaces, is 0.82 eV (27%) under one laboratory's measurement. "}], "members": [{"member": "no added charge", "note": "It breaks Ge5–H213 and Si14–Ge22. It forms Si14–H213 and Ge22–H213. In HSE06 the path from the end has to climb at least 0.50 eV out of a well past the top, which is more than its barrier. So no rate is given that way. In HSE06 the path passes a well of at least 0.50 eV, so it is more than one step, and only one of its tops was climbed. In r²SCAN the path from the end has to climb at least 0.73 eV out of a well past the top, which is more than its barrier. So no rate is given that way. In r²SCAN the path passes a well of at least 0.73 eV, so it is more than one step, and only one of its tops was climbed. In r²SCAN another route's end, with the products placed otherwise, lies 0.35 eV under this one's, so the barrier from there is that much higher.", "HSE06": 0.31, "HISS": 0.39, "r²SCAN": 0.31, "RPBE": 0.22}, {"member": "+1", "note": "It breaks Ge5–H213 and Si8–Si14. It forms Si8–H213 and Si14–H213. In r²SCAN another route's end, with the products placed otherwise, lies 0.11 eV under this one's, so the barrier from there is that much higher.", "HSE06": 0.56, "HISS": 0.67, "r²SCAN": 0.54}], "agreement": {"margin": 0.05, "all methods": {"on_each_member's_sign": {"agree": 2, "disagree": 0}, "on_each_pair's_order": {"agree": 1, "disagree": 0}}, "HISS against HSE06": {"on_each_member's_sign": {"agree": 2, "disagree": 0}, "on_each_pair's_order": {"agree": 1, "disagree": 0}, "mean_difference": 0.095, "mean_absolute_difference_as_percent_of_the_mean_size": 21.8, "mean_absolute_difference_in_changes_between_members_as_percent_of_their_mean_size": 12.0}, "r²SCAN against HSE06": {"on_each_member's_sign": {"agree": 2, "disagree": 0}, "on_each_pair's_order": {"agree": 1, "disagree": 0}, "mean_difference": -0.01, "mean_absolute_difference_as_percent_of_the_mean_size": 2.3, "mean_absolute_difference_in_changes_between_members_as_percent_of_their_mean_size": 8.0}}}, {"quantity": "the top's height over the separated reactants, with the site neutral, any molecule in the gas and any carrier at the band edge of Si₀.₅Ge₀.₅, in eV", "methods_and_checks": [{"for": ["no added charge"], "about": "Plane-wave PAW DFT, with waves that fade out about a cutoff of 510 eV and end at 561, the one k-point (¼, ¼, ¼) and 0.01 eV of Gaussian smearing. A learned potential proposed each route, and r²SCAN and HSE06 each relaxed its ends and its elastic band, unless a member's note says otherwise. The other hybrids are single points on HSE06's path, and the other functionals on r²SCAN's. Each member has its own lowest route, so the partner atoms can differ, as well as what the series changes. A route has a start and an end. Each is this route's own local minimum, with the reactants or the products side by side, and their lowest form can lie well under it. Against 10 measured activation energies of H₂'s reaction with dangling bonds and of the H's loss, with zero-point terms, HSE06 was 0.35 eV off on average (16% of their size). That missed our marks, but beat predicting no change between like cases. The others' mean misses were: HISS 0.36 eV (17%), r²SCAN 0.39 eV (18%). At the Si and Ge of a channel, its barriers counted from H₂ in the gas were on average 0.33 eV too low (21%), and its energies to free an H atom 0.48 eV too high (18%). Some of the measured barriers count from H₂ dissolved in the oxide, which could move that first error by 0.1 eV (6%) either way. Those are all in Si, SiGe, SiC or SiO₂, and no other material's, passivant's or step's energy was checked."}, {"for": ["+1"], "about": "Plane-wave PAW DFT, with waves that fade out about a cutoff of 510 eV and end at 561, the one k-point (¼, ¼, ¼) and 0.01 eV of Gaussian smearing. A learned potential proposed each route, and r²SCAN and HSE06 each relaxed its ends and its elastic band, unless a member's note says otherwise. The other hybrids are single points on HSE06's path, and the other functionals on r²SCAN's. Each member has its own lowest route, so the partner atoms can differ, as well as what the series changes. A route has a start and an end. Each is this route's own local minimum, with the reactants or the products side by side, and their lowest form can lie well under it. Against 10 measured activation energies of H₂'s reaction with dangling bonds and of the H's loss, with zero-point terms, HSE06 was 0.35 eV off on average (16% of their size). That missed our marks, but beat predicting no change between like cases. The others' mean misses were: HISS 0.36 eV (17%), r²SCAN 0.39 eV (18%). At the Si and Ge of a channel, its barriers counted from H₂ in the gas were on average 0.33 eV too low (21%), and its energies to free an H atom 0.48 eV too high (18%). Some of the measured barriers count from H₂ dissolved in the oxide, which could move that first error by 0.1 eV (6%) either way. Those are all in Si, SiGe, SiC or SiO₂, and no other material's, passivant's or step's energy was checked. For SiO₂ on relaxed Si₀.₅Ge₀.₅(001), the HSE06 barrier for electrons from Si₀.₅Ge₀.₅ into amorphous SiO₂, as a mean over its interfaces, is 0.82 eV (27%) under one laboratory's measurement. "}], "members": [{"member": "no added charge", "note": "It breaks Ge5–H213 and Si14–Ge22. It forms Si14–H213 and Ge22–H213. In HSE06 the path from the end has to climb at least 0.50 eV out of a well past the top, which is more than its barrier. So no rate is given that way. In HSE06 the path passes a well of at least 0.50 eV, so it is more than one step, and only one of its tops was climbed. In r²SCAN the path from the end has to climb at least 0.73 eV out of a well past the top, which is more than its barrier. So no rate is given that way. In r²SCAN the path passes a well of at least 0.73 eV, so it is more than one step, and only one of its tops was climbed. In r²SCAN another route's end, with the products placed otherwise, lies 0.35 eV under this one's, so the barrier from there is that much higher.", "HSE06": 2.26, "HISS": 2.53, "r²SCAN": 2.19, "RPBE": 1.93}, {"member": "+1", "note": "It breaks Ge5–H213 and Si8–Si14. It forms Si8–H213 and Si14–H213. In r²SCAN another route's end, with the products placed otherwise, lies 0.11 eV under this one's, so the barrier from there is that much higher.", "HSE06": 2.5, "HISS": 2.56, "r²SCAN": 2.6}], "agreement": {"margin": 0.05, "all methods": {"on_each_member's_sign": {"agree": 2, "disagree": 0}, "on_each_pair's_order": {"agree": 0, "disagree": 0, "too_close_to_tell": 1}}, "HISS against HSE06": {"on_each_member's_sign": {"agree": 2, "disagree": 0}, "on_each_pair's_order": {"agree": 0, "disagree": 0, "too_close_to_tell": 1}, "mean_difference": 0.165, "mean_absolute_difference_as_percent_of_the_mean_size": 6.9, "mean_absolute_difference_in_changes_between_members_as_percent_of_their_mean_size": 87.5}, "r²SCAN against HSE06": {"on_each_member's_sign": {"agree": 2, "disagree": 0}, "on_each_pair's_order": {"agree": 1, "disagree": 0}, "mean_difference": 0.015, "mean_absolute_difference_as_percent_of_the_mean_size": 3.6, "mean_absolute_difference_in_changes_between_members_as_percent_of_their_mean_size": 70.8}}}]}